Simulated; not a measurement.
{"material": "amorphous Al₆₁Si₃₉ oxide", "nominal_atomic_percent": {"Al": 22.63, "O": 62.89, "Si": 14.47}, "how_its_cells_were_made": "The learned potential PET-MAD-S 1.6 cooled 6 melts of about 97 atoms (starting temperature 3500 to 4000 K) at 78 to 89 K/ps, with its pressure corrected to DFT's, to 45% of their starting temperature, and then to 300 K in a few ps. VASP, in r²SCAN+rVV10 without spin, then relaxed each glass's atoms and volume at 0 K. Springs kept the hot anions from pairing. So fast a quench leaves more disorder than a real glass has, and the composition may really crystallise or unmix.", "cell": "Number 2 of 6. One cell's values scatter about the glass's.", "atoms_in_the_cell": {"Al": 22, "O": 61, "Si": 14}, "structure": {"method": "A learned potential's quench, last relaxed in r²SCAN+rVV10 by our DFT code.", "cubic_cell_side_angstrom": 10.648, "positions_angstrom": {"Al": [[2.06, 5.15, 9.61], [6.04, 6.98, 9.28], [6.18, 4.14, 5.81], [3.11, 2.67, 2.73], [7.64, 0.59, 2.9], [7.31, 3.3, 8.1], [3.03, 4.88, 5.14], [3.74, 7.36, 3.85], [9.42, 1.91, 5.46], [1.61, 10.29, 10.41], [10.33, 3.28, 8.84], [6.77, 6.35, 3.62], [7.49, 9.23, 7.63], [6.88, 1.77, 0.32], [9.84, 7.81, 6.11], [7.83, 6.16, 6.62], [3.3, 7.27, 7.21], [3.63, 1.48, 5.07], [8.81, 5.73, 9.54], [10.47, 7.85, 0.57], [8.32, 8.69, 2.41], [5.28, 8.79, 2.1]], "O": [[1.04, 8.61, 10.04], [6.73, 3.51, 0.37], [3.12, 0.97, 3.36], [8.44, 5.58, 0.56], [7.84, 1.28, 4.69], [9.14, 10.16, 3.12], [7.58, 6.47, 8.49], [0.86, 7.4, 1.87], [5.86, 0.41, 0.09], [8.74, 10.06, 8.54], [6.68, 4.91, 2.43], [6.68, 1.97, 2.31], [9.93, 3.52, 5.15], [10.02, 2.67, 1.31], [8.32, 0.85, 0.98], [8.79, 4.06, 9.01], [4.66, 6.45, 8.15], [0.25, 0.12, 0.71], [0.67, 4.83, 2.11], [8.12, 7.99, 6.54], [8.15, 7.28, 3.34], [5.9, 3.49, 4.28], [10.57, 0.73, 4.96], [8.95, 8.48, 0.83], [9.66, 6.01, 6.19], [6.28, 8.76, 8.93], [5.23, 0.88, 4.83], [6.82, 10.47, 6.68], [9.93, 1.63, 9.56], [2.82, 10.35, 1.02], [1.83, 0.24, 8.81], [1.39, 5.21, 5.48], [7.67, 4.4, 6.75], [5.34, 7.28, 3.11], [2.46, 5.83, 0.49], [9.14, 1.85, 7.23], [0.4, 4.08, 7.52], [10.34, 6.67, 9.67], [6.76, 9.68, 2.53], [1.18, 9.94, 3.14], [1.95, 2.64, 1.48], [3.67, 9.03, 3.08], [2.97, 8.93, 7.27], [0.13, 8.26, 7.48], [3.09, 0.86, 6.57], [3.09, 3.18, 4.47], [5.86, 4.15, 8.61], [3.2, 4.23, 8.76], [5.93, 6.11, 0.11], [4.33, 10.42, 8.81], [6.56, 5.94, 5.31], [2.8, 6.03, 3.18], [4.41, 4.47, 6.4], [6.36, 2.43, 6.66], [3.53, 6.76, 5.51], [0.75, 3.97, 10.16], [7.43, 1.77, 9.13], [10.44, 8.65, 4.79], [1.99, 6.61, 8.41], [4.94, 8.68, 0.39], [4.51, 3.38, 2.05]], "Si": [[0.71, 3.55, 1.15], [9.82, 1.24, 0.58], [6.52, 1.09, 5.75], [5.95, 3.37, 2.72], [8.74, 0.98, 8.53], [5.32, 9.82, 9.92], [3.03, 10.47, 7.81], [0.73, 7.63, 8.76], [10.51, 10.06, 4.07], [6.94, 5.04, 0.76], [0.01, 4.64, 6.05], [1.73, 6.06, 1.92], [2.63, 10.25, 2.59], [4.52, 4.71, 8.04]]}}, "density": {"method": "The volume that VASP's r²SCAN+rVV10 gave after the learned potential's quench.", "known_error": "It was 4% from the measured density (root mean square) in 45 oxide glasses and dense films.", "g_per_cm3": 2.7}, "thermal_conductivity": {"method": "Calculated by the harmonic theory of Allen and Feldman, in r²SCAN+rVV10 without spin, by our plane-wave PAW DFT code. That relaxed the cell's atoms again at its volume, to 0.003 eV/Å, and found its force constants by perturbation theory, at 500 eV and Γ. They were interpolated to 4×4×4 wavevectors, with the long-ranged forces of the Born charges. A mode's diffusivity sums its couplings to the others by the heat flux, and we gave that sum's delta function a Gaussian's standard deviation of 1.6 meV, which is four spacings of the lower half of the modes. The modes have Bose–Einstein statistics, and the structure is frozen at every temperature. Anharmonicity, the long free paths of sound waves, any electrons' heat and a film's interfaces are left out.", "known_error": "It usually reads low, and it failed its check on films. For about 55 bulk oxide glasses at room temperature, it gave a median 0.8 of the measured value, and 0.65 to 1.1 for eight in ten. About a quarter of those were measured as diffusivities, which we multiplied by our own heat capacities. For 19 oxide and nitride films the median was 0.8 too, but that range was 0.5 to 1.6, and it predicted the changes between one laboratory's films no better than assuming none. In–Zn and In–Ga–Zn oxides read 0.45 to 0.75, and no oxide of Hf or Zr could be checked. Other temperatures are nearly unchecked, and the cold values can be much lower still, as Si₃N₄'s was at 100 K.", "at_300_k_w_per_m_k": 1.06, "along_x_y_and_z_at_300_k_w_per_m_k": [0.972, 1.09, 1.11], "by_temperature_w_per_m_k": {"100 K": 0.457, "150 K": 0.682, "200 K": 0.847, "250 K": 0.967, "300 K": 1.06, "400 K": 1.17, "500 K": 1.24, "600 K": 1.29}}, "dielectric_response": {"method": "Perturbation theory in r²SCAN+rVV10 by our DFT code, on a shifted 2×2×2 mesh, with the ions' part from the harmonic modes at Γ. One soft mode can dominate that part in a cell.", "known_error": "These weren't themselves checked against measurements. In 356 oxide cells both constants were a median 2% above those of a method in VASP, whose static constant erred by about 25% against measured oxides. That one was 1.6 to 1.8 times too high for five of nine films with much La or Zr, and only 0.4 to 0.6 of the four highest measured constants, those of Nb₂O₅, SrTa₂O₆, LaLuO₃ and a bismuth borate.", "electronic_dielectric_constant": 2.5, "static_dielectric_constant": 6.46, "mean_born_charges_e": {"Al": 2.73, "O": -1.7, "Si": 3.13}}, "run_times": ["r²SCAN+rVV10 relaxation, perturbation theory with a field and Allen–Feldman sums in our DFT code (97 atoms): 307 s on 16 vCPUs (AMD EPYC)."]}